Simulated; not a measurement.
{"formula": "FeSe2", "space_group": "Pnnm", "property": "point defect", "of": {"defect": "N on Se's site"}, "method": {"name": "HSE06 supercell at one k-point, with the atoms held where r²SCAN left them after a search in PBEsol, and corrected for its size", "program": "VASP 6.6.1, with our DFT code for the band gap and the permittivities, and pydefect 0.10.1 for the correction"}, "notes": ["Charges from +3 to −1 were calculated, in a supercell of 48 atoms whose images lie 9.6 Å apart. There, at one mean-value k-point, away from Γ, VASP relaxed 18 defect structures with PBEsol, and then, with r²SCAN, the best at each charge that the defect held. A relaxation stops, often at its first step in the second functional, once it is predicted to gain under 4 meV more in the first or 8 meV in the second, and that gain is counted. One that runs out of steps may have up to 50 meV left. The size correction (after Kumagai and Oba) uses a static permittivity of 18 to 27 by axis.", "Only the nearest neighbours are listed, so longer bonds may be left out.", "HSE06 may make the gap of a non-magnetic compound of Fe far too wide, as it does pyrite's by over 1 eV, so levels may lie nearer one edge or both than is given."], "caution": "Some of these results are doubtful; see the notes after them.", "values": {"host_band_gap_eV": 1.59}, "structure": {"cell": {"a": 4.783, "b": 5.759, "c": 3.583}, "sites": [["Fe", "2a", 0, 0, 0], ["Se", "4g", 0.2133, 0.3697, 0]], "relaxed_in": "r²SCAN", "starting_structure": "a measured one from the Crystallography Open Database"}, "ground_state": {"method": "r²SCAN", "program": "our DFT code", "energy_above_hull_meV_per_atom": 21, "magnetic_order": "none"}, "notes_on_the_results": {"notes": ["VASP then ran HSE06 on four of the defect's structures and on the perfect cell, with the atoms held. Those are the states that were stable in r²SCAN or might become so, and the hybrid hasn't tested any other charge. The valence-band top is the perfect cell's highest level, moved by r²SCAN's step from its k-point to the true top, and the gap of 1.6 eV is HSE06's by our DFT code.", "A charge of +2 isn't counted, since in r²SCAN the last carrier at +2 lies on the host, and is repelled by the defect.", "As the Fermi level rises through the gap, the defect's charge seems to go from +2 to −1. (+2/−1) isn't settled, and came out 0.47 eV above the valence-band top and 1.12 eV below the conduction-band bottom. It takes more than one electron at once (negative U), and there the charge +1 lies 0.31 eV higher and 0 lies 0.21 eV higher.", "Counting from the valence-band top, the study from r²SCAN's energies, in the same gap, has (+2/+1) at 0.34 eV; (+1/0) at 0.67 eV; (0/−1) at 0.94 eV. Not all of that study's levels are settled.", "At a charge of −1, it has 1 Se at 2.09 Å and 3 Fe at 2.23 to 2.30 Å, where Se had 3 Fe at 2.37 Å and 1 Se at 2.53 Å. At a charge of +2, with one unpaired electron and 64% of the atoms' spin on two Fe, it has 2 Fe at 1.73 Å, where Se had 3 Fe at 2.37 Å and 1 Se at 2.53 Å (of which 1 Fe is now 2.97 Å away and 1 Se is now 2.94 Å away), and lies 0.6 Å off the site.", "At a charge of 0, HSE06 leaves a force of 0.9 eV/Å, net of any in the perfect cell, on an atom of a localised state that misses being stable by 0.21 eV, so that state might gain up to some tenths of an eV by relaxing.", "At a charge of +2 the host's own atoms have taken moments in the hybrid, which the runs without spin lack. That can make it far too stable, so these levels and energies can't be trusted.", "The remaining notes are on the crystal's structure and ground state.", "At its size, the gap in r²SCAN is typically 20 to 40% too narrow, by our tests, and can be under half the real one."], "on_the_method": {"known_error": "Only two deep acceptors' levels were checked, which were 0.06 and 0.13 eV deeper than measured."}}, "run_times": {"this_property": ["Our DFT code, r²SCAN single point (6 atoms, 90 k-points): 5 s on 4 vCPUs (AMD EPYC).", "Our DFT code, HSE06 single point with band energies (6 atoms, 192 k-points, bands at 8 k-points): 1.9 min on 16 vCPUs (AMD EPYC).", "Our DFT code, r²SCAN single point with band energies (6 atoms, 250 k-points, bands at 4 k-points): 8 s on 4 vCPUs (AMD EPYC).", "Our DFT code, r²SCAN DFPT Γ-point phonons, permittivity and Born charges with their ground state (6 atoms, 240 k-points, further k-points of its own for the field's response): 24 s on 16 vCPUs (AMD EPYC).", "pydefect, finite-size charge corrections, 23 runs: 2 to 3 s each on 4 vCPUs (AMD EPYC), summing to 49 s.", "Its runs, timed or not, include those on the perfect crystal, and the semilocal search for the defect's structures."]}}